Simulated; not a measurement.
{"formula": "ThNiSn", "space_group": "F-43m", "property": "core-level binding energy in X-ray photoemission", "of": {"line": "Sn 3d5/2"}, "method": {"name": "HSE06 without the valence electrons' spin–orbit coupling, with a core electron taken out of one atom in a supercell of 24 atoms, and the valence electrons relaxed (ΔSCF)", "program": "dft", "known_error": "In our tests without moments, this calculation in HSE06 put 15 measured lines of elements past Ti too low by 0.4 to 2.8 eV, so only differences between one element's crystals should be set against measurements."}, "notes": ["The hole leaves the supercell charged. The DFT code adds 0.10 eV for its periodic images, with the electrons' permittivity of 25.6 that it gives in r²SCAN.", "Counted from the valence band's top, an energy tells as much of that top as of the atom's charge, and a spectrum that is counted from the Fermi level would lie higher.", "The energies are the calculation's own, with no measured line to set their scale. In the supercell, the DFT code's search for a lower state of the electrons was off. Satellites, vibrations and surfaces are left out.", "The remaining notes are on the crystal's structure and ground state.", "The ground state's two gaps alone don't show whether spin–orbit coupling has inverted the bands.", "In an intermetallic compound, boride, carbide or silicide of a transition metal, the gap in r²SCAN can be too wide as well as too narrow.", "With spin–orbit coupling a gap in r²SCAN is usually too narrow, unless the bands are inverted, so it needn't be nearer the real one than the gap without."], "caution": "The crystal's structure or ground state is in some doubt; see the notes after the results.", "values": {"binding_energy_from_the_valence_band_top_eV": 481.36, "counted_from": "the valence band's top"}, "structure": {"cell": {"a": 6.561}, "sites": [["Th", "4a", 0, 0, 0], ["Ni", "4c", 0.25, 0.25, 0.25], ["Sn", "4b", 0.5, 0.5, 0.5]], "relaxed_in": "r²SCAN", "starting_structure": "a measured one from the Crystallography Open Database"}, "ground_state": {"method": "r²SCAN", "program": "dft", "energy_above_hull_meV_per_atom": 0, "magnetic_order": "none"}, "notes_on_the_results": {"notes": ["The same calculation in plain r²SCAN gives 484.00 eV. Part of that difference is the core's own, and alike in all of the element's crystals.", "The remaining notes are on the crystal's structure and ground state.", "Learned potentials relaxed some other structures of this formula and put them higher, and DFT didn't calculate them, so one may still be lower."]}, "run_times": {"this_property": ["HSE06 single point (3 atoms, 128 k-points): 6 s on 16 vCPUs (AMD EPYC).", "r²SCAN DFPT permittivity and Born charges with their ground state (3 atoms, 432 k-points, 1,024-point k-mesh for the density and further k-points of its own for the field's response): 40 s on 4 vCPUs (Intel Xeon).", "pydefect, image-charge correction: 1 s on 4 vCPUs (Intel Xeon).", "HSE06 ΔSCF core-level binding energy from a ground state and a spin-polarised core-hole run (24 atoms, 16 k-points): 13 min on 16 vCPUs (Intel Xeon).", "r²SCAN single point (3 atoms, 128 k-points): 5 s on 4 vCPUs (Intel Xeon).", "r²SCAN ΔSCF core-level binding energy from a ground state and a spin-polarised core-hole run (24 atoms, 16 k-points): 32 s on 16 vCPUs (Intel Xeon).", "Together these used 3.6 vCPU-hours."]}}